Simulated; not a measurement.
{"formula": "BaSiP2", "space_group": "C2/c", "property": "phonon spectrum", "method": {"name": "harmonic phonons by finite displacements in r²SCAN+rVV10", "program": "The DFT code for the forces and phonopy 4.13 for the interpolation, with our own scripts for the force constants and sums", "known_error": "In our tests of r²SCAN on insulators without moments, the highest optical frequency at Γ, without any longitudinal shift, was typically 1.3% from the measured one (91 crystals) and the entropy at 298 K 1.2% (62), with nine in ten within about 6 and 4%, but one soft polar mode was 30% too low."}, "notes": ["The force constants are from frozen waves at 6 distinct wavevectors, on a superlattice that is at least 14 Å across.", "The LO–TO splitting is from Born charges and ε∞ found by perturbation theory with r²SCAN.", "The optical frequencies at Γ are without the shift of the longitudinal modes.", "The sums over the modes are given whether or not the crystal survives to each temperature, and leave out anharmonicity and thermal expansion.", "An instability between the calculated wavevectors could be missed, as could a weak one to a uniform strain.", "The Debye temperature is that of a Debye spectrum with the same mean frequency, and can lie far from the usual one, which rests on the sound waves.", "The dispersion's lines are in the reciprocal axes of the conventional cell, and run from Γ up to the wave that doubles the primitive cell. A point with * is interpolated, which is least sure for the lowest branches, and can make a real mode imaginary. At ζ = 0 the longitudinal modes have their shift for that direction. Only the lowest and the highest modes are listed, and … stands for the rest.", "Wavevectors q are in the reciprocal axes of the conventional cell."], "caution": "The crystal's structure or ground state is in some doubt; see the notes after the results.", "values": {"has_imaginary_modes": false, "highest_frequency_cm-1": 512, "optical_frequencies_at_gamma_cm-1": [40, 40, 41, 41, 46, 46, 49, 50, 66, 68, 70, 70, 74, 76, 77, 81, 82, 82, 83, 85, 109, 109, 109, 110, 110, 116, 116, 117, 117, 131, 132, 132, 132, 132, 138, 150, 150, 175, 177, 185, 185, 185, 185, 199, 199, 201, 202, 202, 202, 202, 202, 219, 221, 256, 256, 257, 257, 271, 271, 286, 289, 360, 360, 360, 360, 365, 366, 368, 368, 407, 407, 426, 426, 427, 427, 430, 430, 442, 442, 442, 442, 455, 455, 474, 474, 475, 475, 484, 485, 490, 500, 504, 508], "highest_longitudinal_frequency_at_gamma_cm-1": 512, "frequencies_at_zone_boundary_cm-1": {"q = (0, 0, 1/2)": [26, 26, 38, 38, 40, 40, 41, 41, 52, 52, 60, 60, 60, 60, 70, 70, 72, 72, 80, 80, 86, 86, 88, 88, 109, 109, 110, 110, 116, 116, 117, 117, 131, 131, 133, 133, 150, 150, 156, 156, 176, 176, 185, 185, 185, 185, 199, 199, 202, 202, 202, 202, 202, 202, 223, 223, 256, 256, 257, 257, 271, 271, 289, 289, 360, 360, 360, 360, 366, 366, 368, 368, 407, 407, 426, 426, 427, 427, 430, 430, 442, 442, 442, 442, 455, 455, 474, 474, 474, 474, 484, 484, 501, 501, 510, 510], "q = (1/2, 1/2, 0)": [39, 40, 45, 45, 47, 48, 54, 56, 61, 61, 62, 62, 70, 73, 77, 81, 83, 83, 83, 89, 94, 96, 98, 98, 98, 101, 101, 104, 110, 110, 120, 120, 124, 125, 138, 138, 164, 165, 178, 178, 179, 181, 185, 187, 189, 189, 193, 193, 198, 198, 206, 207, 209, 211, 245, 246, 248, 248, 253, 254, 260, 260, 279, 280, 342, 343, 354, 354, 357, 357, 364, 364, 414, 414, 428, 428, 432, 433, 435, 435, 441, 448, 449, 450, 457, 457, 462, 463, 473, 474, 485, 485, 491, 491, 494, 501], "q = (1/2, 1/2, 1/2)": [40, 40, 45, 45, 46, 47, 52, 52, 59, 61, 62, 62, 70, 73, 77, 80, 82, 85, 86, 88, 93, 95, 97, 99, 99, 104, 104, 105, 110, 110, 120, 120, 124, 125, 137, 138, 164, 165, 177, 178, 179, 180, 186, 186, 188, 189, 193, 193, 198, 198, 206, 207, 209, 210, 245, 246, 247, 248, 253, 253, 260, 260, 279, 280, 342, 343, 354, 354, 357, 357, 364, 364, 414, 414, 428, 428, 432, 433, 435, 435, 441, 448, 450, 451, 457, 457, 462, 463, 473, 474, 485, 485, 490, 491, 494, 502], "q = (1, 0, 0)": [46, 46, 48, 48, 50, 50, 64, 64, 70, 70, 72, 73, 75, 76, 84, 84, 85, 85, 90, 92, 92, 92, 96, 98, 102, 102, 103, 104, 104, 105, 135, 135, 136, 136, 172, 172, 172, 172, 173, 173, 175, 175, 184, 184, 186, 186, 193, 193, 199, 199, 211, 211, 242, 242, 244, 244, 244, 245, 252, 252, 252, 252, 266, 266, 338, 338, 338, 338, 347, 347, 360, 360, 430, 431, 433, 434, 434, 434, 440, 440, 440, 440, 444, 444, 452, 452, 453, 454, 463, 463, 486, 486, 488, 488, 491, 491], "q = (1, 0, 1/2)": [46, 46, 49, 49, 49, 49, 62, 62, 72, 72, 74, 74, 75, 75, 84, 84, 86, 86, 92, 92, 93, 93, 94, 94, 101, 101, 104, 104, 105, 105, 135, 135, 137, 137, 172, 172, 172, 172, 174, 174, 174, 174, 184, 184, 186, 186, 192, 192, 199, 199, 211, 211, 242, 242, 244, 244, 245, 245, 252, 252, 252, 252, 266, 266, 338, 338, 338, 338, 347, 347, 360, 360, 430, 430, 433, 433, 434, 434, 440, 440, 440, 440, 444, 444, 452, 452, 453, 453, 463, 463, 487, 487, 487, 487, 491, 491]}, "dispersion_cm-1": {"(ζ, 0, 0)": {"ζ = 0": [0, 0, 0, 40, 41, 41, 41, 46, 49, 50, 58, 66, 68, 70, 70, 74, 77, 81, "…", 489, 498, 500, 504, 508], "ζ = 1/2*": [41, 42, 42, 43, 46, 46, 53, 56, 59, 62, 70, 70, 73, 74, 74, "…", 484, 485, 486, 492, 496], "ζ = 1": [46, 46, 48, 48, 50, 50, 64, 64, 70, 70, 72, 73, 75, 76, 84, 84, "…", 486, 488, 488, 491, 491]}, "(0, ζ, 0)": {"ζ = 0": [0, 0, 0, 40, 41, 41, 41, 46, 49, 50, 59, 66, 68, 70, 70, 76, 77, 77, 82, "…", 490, 497, 500, 504, 508], "ζ = 1/2*": [39, 41, 43, 44, 45, 46, 54, 57, 59, 60, 67, 69, 71, 74, 76, "…", 484, 485, 487, 490, 496], "ζ = 1": [46, 46, 48, 48, 50, 50, 64, 64, 70, 70, 72, 73, 75, 76, 84, 84, "…", 486, 488, 488, 491, 491]}, "(0, 0, ζ)": {"ζ = 0": [0, 0, 0, 40, 40, 41, 41, 46, 46, 49, 50, 66, 68, 70, 70, 74, 76, 77, "…", 485, 500, 504, 508, 512], "ζ = 1/4*": [16, 16, 31, 40, 40, 41, 41, 43, 43, 51, 51, 64, 64, 70, 70, 72, 74, "…", 485, 500, 503, 509, 511], "ζ = 1/2": [26, 26, 38, 38, 40, 40, 41, 41, 52, 52, 60, 60, 60, 60, 70, 70, 72, 72, 80, 80, 86, 86, 88, 88, 109, 109, 110, 110, 116, 116, "…", 474, 474, 474, 474, 485, 485, 501, 501, 510, 510]}}, "density_of_states": {"bin_width_cm-1": 40, "percent_of_modes": [1, 16, 15, 6, 12, 7, 8, 1, 6, 3, 9, 9, 7]}, "mean_frequency_cm-1": 237, "mean_frequency_by_element_cm-1": {"Ba": 79, "Si": 344, "P": 263}, "debye_temperature_of_the_mean_frequency_K": 455, "widest_gap_cm-1": 49, "branch_groups": [{"branches": 64, "range_cm-1": [0, 289], "kinetic_energy_percent": {"P": 47, "Ba": 37, "Si": 15}}, {"branches": 8, "range_cm-1": [338, 370], "kinetic_energy_percent": {"P": 96}}, {"branches": 24, "range_cm-1": [406, 512], "kinetic_energy_percent": {"Si": 58, "P": 42}}], "zero_point_energy_meV_per_atom": 44.1, "vibrational_free_energy_meV_per_atom": {"50 K": 43, "100 K": 40, "200 K": 23, "298 K": -3, "600 K": -124, "1000 K": -341}, "vibrational_entropy_J_per_K_mol_atoms": {"50 K": 4.0, "100 K": 10.5, "200 K": 21.4, "298 K": 29.6, "600 K": 45.8, "1000 K": 58.2}, "isochoric_heat_capacity_J_per_K_mol_atoms": {"50 K": 6.6, "100 K": 12.5, "200 K": 19.0, "298 K": 21.7, "600 K": 24.0, "1000 K": 24.6}, "isochoric_specific_heat_at_298_K_J_per_g_K": 0.382, "mean_on_site_force_constant_N_per_m": {"Ba": 62, "Si": 228, "P": 156}, "rms_displacement_along_one_axis_at_298_K_Å": {"Ba": 0.117, "Si": 0.085, "P": 0.101}, "rms_displacement_along_one_axis_at_0_K_Å": {"Ba": 0.043, "Si": 0.048, "P": 0.053}, "rms_displacement_by_axis_at_298_K_Å": {"Ba": {"a": 0.124, "b": 0.124, "c": 0.102}, "Si": {"a": 0.084, "b": 0.084, "c": 0.085}, "P": {"a": 0.105, "b": 0.105, "c": 0.093}}}, "structure": {"cell": {"a": 10.402, "b": 10.402, "c": 14.737, "beta": 100.17}, "sites": [["Ba", "8f", 0.0362, 0.1872, 0.3944], ["Ba", "8f", 0.2148, 0.4379, 0.1097], ["Si", "8f", 0.1029, 0.1887, 0.6666], ["Si", "8f", 0.1446, 0.4362, 0.8334], ["P", "4e", 0, 0.4313, 0.25], ["P", "4e", 0, 0.9436, 0.25], ["P", "8f", 0.0442, 0.3128, 0.9275], ["P", "8f", 0.2065, 0.0623, 0.5754], ["P", "8f", 0.2438, 0.1878, 0.2498]], "relaxed_in": "r²SCAN+rVV10", "starting_structure": "a calculated one from the Alexandria database"}, "ground_state": {"method": "r²SCAN+rVV10", "program": "dft", "energy_above_hull_meV_per_atom": 0, "magnetic_order": "none"}, "notes_on_the_results": {"notes": ["The zone's boundary is listed only where a wave doubles the cell. The softest mode there has 67% of its kinetic energy on Ba, 22% on P and 11% on Si. Ba moves furthest.", "The remaining notes are on the crystal's structure and ground state.", "An estimate puts this formula's other structure higher. It rests on a stored DFT result in the DFT code's r²SCAN, shifted by a fit to the scale of the DFT code's r²SCAN+rVV10. Only the shift depends on a structure that a learned potential relaxed.", "At its size, the gap in r²SCAN+rVV10 is typically 20 to 40% too narrow, by our tests, and can be under half the real one."]}, "run_times": {"this_property": ["r²SCAN+rVV10 single point, 220 runs: from 23 s (32 atoms, 96 k-points) to 3.6 min (64 atoms, 48 k-points) on 16 vCPUs, summing to 5.9 h.", "r²SCAN DFPT permittivity and Born charges with their ground state (32 atoms, 30 k-points, further k-points of its own for the field's response): 1.8 min on 16 vCPUs (AMD EPYC).", "phonopy, phonon spectrum and thermal properties from given force constants (32 atoms): 17 s on 4 vCPUs (Intel Xeon).", "phonopy, phonon density of states from given force constants (32 atoms): 3 s on 4 vCPUs (Intel Xeon).", "phonopy, phonon dispersion from given force constants (32 atoms): 2 s on 4 vCPUs (Intel Xeon).", "Together these used 95 vCPU-hours."]}}